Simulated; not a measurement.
{"formula": "CdSn2O2BrCl", "space_group": "Cm", "property": "orbital make-up of the electronic states", "method": {"name": "r²SCAN+rVV10, with Löwdin's projections of the states", "program": "our DFT code", "known_error": "In our tests on 61 crystals, our DFT code and VASP agreed within 0.05 eV on a centre and 1 point on a share nine times in ten, but another choice of orbitals often changes a share by 10 to 60% of itself, and typically moves a centre by 0.1 eV, or by 0.3 for an early metal's d and 0.7 for a metal's p."}, "notes": ["Our DFT code projects the states on free atoms' orbitals, made orthogonal by Löwdin's method, and our own script averages over energy, so counts and shares are approximate.", "A shell's centre is the mean energy of the middle 80% of its filled states, over all its element's atoms, and its marks are the means around their 10% and 90% points. Its count includes its share of the bonds, so a formally empty shell has one too.", "What a shell has below the lowest energy that is counted, as in the 2s bands of N, O and F, is left out, so its count can be short.", "In our tests against measurement (in arXiv:1505.05245 and arXiv:2007.11150), r²SCAN put the d states of Zn and Cd 1.6 to 3.2 eV too high.", "Energies are from the valence-band top, and states are counted down to −12 eV, or −17 for Cd 4d and Sn 5s. A shell may have gaps between its marks, so its centre is a mean and needn't be a level. Weight in a distant band can pull a mark far out, and the centre too.", "The shares of the highest filled and the lowest empty state are means over any states that are degenerate with them. Those within 0.3 eV can differ, since a flatter band nearby can outweigh that state.", "The rest of the states lies in shells that aren't named, such as most elements' outer s, or in no orbital, as between the atoms. Most metals' empty p shells aren't projected on, so their neighbours' counts and shares take in part of that weight.", "These states are calculated without spin–orbit coupling, which would split Br 4p and Sn 5p.", "The remaining notes are on the crystal's structure and ground state.", "The gap of an oxide of Zn, Cd, In or tetravalent Sn in r²SCAN+rVV10 is often half the real one."], "structure": {"cell": {"a": 12.541, "b": 3.683, "c": 8.18, "beta": 126.27}, "sites": [["Cd", "2a", 0, 0, 0], ["Sn", "2a", 0.1789, 0, 0.7738], ["Sn", "2a", 0.818, 0, 0.2153], ["O", "2a", 0.1997, 0, 0.0573], ["O", "2a", 0.7975, 0, 0.9346], ["Br", "2a", 0.4114, 0, 0.6929], ["Cl", "2a", 0.5767, 0, 0.277]], "relaxed_in": "r²SCAN+rVV10", "starting_structure": "a calculated one from the Open Quantum Materials Database"}, "values": {"filled_shells": {"Cd 4d": {"electrons_per_atom": 10.0, "centre_eV": -7.82, "lower_mark_eV": -8.1, "upper_mark_eV": -6.6}, "Sn 5s": {"electrons_per_atom": 1.7, "centre_eV": -4.26, "lower_mark_eV": -7.3, "upper_mark_eV": -0.4}, "Sn 5p": {"electrons_per_atom": 1.2, "centre_eV": -2.94, "lower_mark_eV": -5.2, "upper_mark_eV": -0.5}, "O 2p": {"electrons_per_atom": 5.0, "centre_eV": -3.71, "lower_mark_eV": -6.9, "upper_mark_eV": -1.2}, "Br 4p": {"electrons_per_atom": 5.5, "centre_eV": -2.46, "lower_mark_eV": -4.5, "upper_mark_eV": -1.1}, "Cl 3p": {"electrons_per_atom": 5.6, "centre_eV": -2.92, "lower_mark_eV": -4.8, "upper_mark_eV": -1.7}}, "shares_within_0.3_eV_of_the_valence_band_top_percent": {"Sn 5s": 33, "O 2p": 33, "Sn 5p": 20, "Br 4p": 9, "Cl 3p": 4, "Cd 4d": 1, "the rest": 2}, "shares_within_0.3_eV_of_the_conduction_band_bottom_percent": {"Sn 5p": 75, "O 2p": 6, "Sn 5s": 3, "Br 4p": 1, "Cl 3p": 1, "the rest": 13}, "shares_of_the_highest_filled_state_percent": {"Sn 5s": 37, "O 2p": 31, "Sn 5p": 18, "Br 4p": 8, "Cl 3p": 3, "the rest": 2}, "shares_of_the_lowest_empty_state_percent": {"Sn 5p": 75, "O 2p": 5, "Sn 5s": 4, "the rest": 15}}, "ground_state": {"method": "r²SCAN+rVV10", "program": "our DFT code", "energy_above_hull_meV_per_atom": 60, "magnetic_order": "none"}, "run_times": {"this_property": ["Our DFT code, r²SCAN+rVV10 single point with density of states (7 atoms, 8×8×8 k-mesh, 17×17×17 k-mesh for the density of states): 2.3 min on 16 vCPUs (Intel Xeon)."]}}